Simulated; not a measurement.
{"formula": "TlCo2SnCl8", "space_group": "R-3", "property": "Mössbauer parameters", "of": {"nucleus": "119Sn"}, "method": {"name": "r²SCAN+rVV10", "program": "dft", "known_error": "In our tests its isomer shifts missed 27 measured ones by 0.12 mm/s on average, and its splittings were typically a quarter off, and too large for tin(II)."}, "notes": ["The parameters are for atoms at rest. Velocities are for the γ ray of 23.87 keV. They are calculated without the U, on the structure and in the magnetic order that r²SCAN+U+rVV10 gave. The splitting has the sign of eQVzz, for the excited level's tabulated quadrupole moment Q of −132 mb (Stone, IAEA, INDC(NDS)-0833, 2021).", "The hyperfine field rests on the calculated magnetic order, leaves out its orbital and dipolar parts, and isn't given as a value. At Sb in Pd₂MnSb it was 15% too large (Phys. Rev. C 13, OSTI 7362589).", "The isomer shift is against CaSnO₃ or SnO₂, from the density at the nucleus by a straight line that is fitted to the measured shifts of 27 sites. How well it ranks similar crystals hasn't been tested.", "Spin–orbit coupling is left out, which can move the gradients at and beside Tl and Sn. In our tests it moved some heavy elements' by next to nothing, and Bi's in Bi₂Se₃ by over half.", "The gradients are those of the magnetic state, whose order, uneven filling of the orbitals or slight distortion can give a site a gradient or an asymmetry that the structure's symmetry forbids.", "The remaining notes are on the crystal's structure and ground state.", "In our tests on five chlorides and bromides, the gap in r²SCAN with a U was up to 1.5 eV too narrow.", "r²SCAN+U+rVV10 can choose the wrong magnetic order, or give one to a crystal that really has none."], "caution": "The crystal's structure or ground state is in some doubt; see the notes after the results.", "values": {"sites": {"Sn": {"isomer_shift_mm_per_s": 2.74, "quadrupole_splitting_mm_per_s": 0.06, "Vzz_1e21_V_per_m2": -0.77, "asymmetry": 0, "Vzz_axis": "along c", "contact_hyperfine_field_T": null}}}, "structure": {"cell": {"a": 6.272, "c": 26.936}, "sites": [["Tl", "3a", 0, 0, 0], ["Co", "6c", 0, 0, 0.2507], ["Sn", "3b", 0, 0, 0.5], ["Cl", "6c", 0, 0, 0.3324], ["Cl", "18f", -0.019, 0.3291, 0.4435]], "relaxed_in": "r²SCAN+U+rVV10 (U = 2.3 eV on Co)", "starting_structure": "a calculated one from the Alexandria database"}, "ground_state": {"method": "r²SCAN+U+rVV10", "program": "dft", "energy_above_hull_meV_per_atom": 130, "magnetic_order": "antiferromagnetic"}, "notes_on_the_results": {"notes": ["At Sn the calculation gives a contact hyperfine field of size 602.5 T.", "By Löwdin's projections, Sn's valence shell holds 1.53 s and 1.55 p electrons, of which the p orbital along the axis of Vzz holds 0.52 electrons, and the two across it 0.51 each on average. These counts move charge from anions to cations, so they compare only between sites with like neighbours, and to about 0.03 electron. In our tests an imbalance of under 0.2 electron followed the gradient poorly. In a few test crystals an s electron was worth about +3.6 mm/s of shift, and a p electron −0.4.", "The remaining notes are on the crystal's structure and ground state.", "The electrons with a U may settle in several states, and this is the lowest that a search found in this cell."]}, "run_times": {"this_property": ["r²SCAN+rVV10 single point, 3 runs (24 atoms, spin-polarised): from 40 s (16 k-points) to 86 s (98 k-points) on 16 vCPUs (Intel Xeon), summing to 3.2 min.", "r²SCAN+rVV10 single point with electric field gradients (24 atoms, 98 k-points, spin-polarised): 62 s on 16 vCPUs (Intel Xeon).", "Together these used 67 vCPU-minutes."]}}